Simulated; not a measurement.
{"formula": "Zr2IrGa2", "space_group": "P4/mbm", "property": "orbital make-up of the electronic states", "method": {"name": "r²SCAN, with Löwdin's projections of the states", "program": "our DFT code", "known_error": "In our tests on 61 crystals, our DFT code and VASP agreed within 0.05 eV on a centre and 1 point on a share nine times in ten, but another choice of orbitals often changes a share by 10 to 60% of itself, and typically moves a centre by 0.1 eV, or by 0.3 for an early metal's d and 0.7 for a metal's p."}, "notes": ["Our DFT code projects the states on free atoms' orbitals, made orthogonal by Löwdin's method, and our own script averages over energy, so counts and shares are approximate.", "A shell's centre is the mean energy of the middle 80% of its filled states, over all its element's atoms, and its marks are the means around their 10% and 90% points. Its count includes its share of the bonds, so a formally empty shell has one too.", "Energies are from the Fermi level, and states are counted down to −12 eV, or −17 for Zr 4d, Ga 4s and Ga 4p. A shell may have gaps between its marks, so its centre is a mean and needn't be a level. Weight in a distant band can pull a mark far out, and the centre too.", "Densities of states are of both spins, and are converged to about 5%, except beside narrow peaks and in dips. Those at the Fermi level are averaged over about 0.1 eV, so beside a steep edge they take in its tail.", "The rest of the states lies in shells that aren't named, such as most elements' outer s, or in no orbital, as between the atoms. Most metals' empty p shells aren't projected on, so their neighbours' counts and shares take in part of that weight.", "These states are calculated without spin–orbit coupling, which would split Ir 5d."], "structure": {"cell": {"a": 6.588, "c": 4.033}, "sites": [["Zr", "4g", 0.1733, 0.6733, 0], ["Ir", "2b", 0, 0, 0.5], ["Ga", "4h", 0.3671, 0.8671, 0.5]], "relaxed_in": "r²SCAN", "starting_structure": "a calculated one from the Alexandria database"}, "values": {"filled_shells": {"Zr 4d": {"electrons_per_atom": 3.0, "centre_eV": -2.17, "lower_mark_eV": -5.8, "upper_mark_eV": -0.5}, "Ir 5d": {"electrons_per_atom": 8.0, "centre_eV": -2.67, "lower_mark_eV": -4.3, "upper_mark_eV": -1.1}, "Ga 4s": {"electrons_per_atom": 1.1, "centre_eV": -7.17, "lower_mark_eV": -9.1, "upper_mark_eV": -3.3}, "Ga 4p": {"electrons_per_atom": 2.4, "centre_eV": -2.91, "lower_mark_eV": -6.4, "upper_mark_eV": -0.9}}, "states_at_the_fermi_level_per_eV_per_atom": 0.54, "mean_states_per_eV_per_atom_in_ranges_from_the_fermi_level": {"−1.5 to 0 eV": 0.69, "−0.3 to 0 eV": 0.44, "0 to 0.3 eV": 0.53, "0 to 1.5 eV": 0.54}, "shares_at_the_fermi_level_percent": {"Zr 4d": 59, "Ir 5d": 20, "Ga 4p": 12, "Ga 4s": 1, "the rest": 8}, "states_at_the_fermi_level_per_eV_per_atom_of_its_element": {"Zr 4d": 0.79, "Ir 5d": 0.54, "Ga 4s": 0.018, "Ga 4p": 0.16}}, "ground_state": {"method": "r²SCAN", "program": "our DFT code", "energy_above_hull_meV_per_atom": 36, "magnetic_order": "none"}, "notes_on_the_results": {"notes": ["Within 1.5 eV of the Fermi level the density of states, per eV and atom and averaged over about 0.1 eV, is highest (1.14) at −1.40 eV. Within 1.5 eV of the Fermi level it is lowest (0.25) at +0.55 eV.", "The remaining notes are on the crystal's structure and ground state.", "Another structure of this formula, one from Alexandria in space group P4/mnc, lies 19 meV per atom below the crystal."]}, "run_times": {"this_property": ["Our DFT code, r²SCAN single point with density of states (10 atoms, 324 k-points, 1,600-point k-mesh for the density of states): 25 s on 16 vCPUs (Intel Xeon)."]}}